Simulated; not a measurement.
{"formula": "C28H32N16", "space_group": "P-1", "property": "orbital make-up of the electronic states", "method": {"name": "r²SCAN+rVV10, with Löwdin's projections of the states", "program": "our DFT code", "known_error": "In our tests on 61 crystals, our DFT code and VASP agreed within 0.05 eV on a centre and 1 point on a share nine times in ten, but another choice of orbitals often changes a share by 10 to 60% of itself, and typically moves a centre by 0.1 eV, or by 0.3 for an early metal's d and 0.7 for a metal's p."}, "notes": ["Our DFT code projects the states on free atoms' orbitals, made orthogonal by Löwdin's method, and our own script averages over energy, so counts and shares are approximate.", "A shell's centre is the mean energy of the middle 80% of its filled states, over all its element's atoms, and its marks are the means around their 10% and 90% points. Its count includes its share of the bonds, so a formally empty shell has one too.", "Energies are from the valence-band top, and states are counted down to −12 eV. A shell may have gaps between its marks, so its centre is a mean and needn't be a level. Weight in a distant band can pull a mark far out, and the centre too.", "The shares of the highest filled and the lowest empty state are means over any states that are degenerate with them. Those within 0.3 eV can differ, since a flatter band nearby can outweigh that state.", "The rest of the states lies in shells that aren't named, such as most elements' outer s, or in no orbital, as between the atoms.", "The remaining notes are on the crystal's structure and ground state.", "In a crystal of molecules, the gap in r²SCAN+rVV10 was typically 35 to 45% narrower than by G₀W₀ in our tests."], "caution": "Some of these results are doubtful; see the notes after them.", "structure": {"cell": {"a": 6.921, "b": 10.057, "c": 10.637, "alpha": 78.42, "beta": 73.92, "gamma": 73.39}, "sites": [["C", "2i", 0.0126, 0.4839, 0.271], ["C", "2i", 0.0221, 0.6289, 0.6121], ["C", "2i", 0.2191, 0.1241, 0.0573], ["C", "2i", 0.2348, 0.4563, 0.189], ["C", "2i", 0.2297, 0.9828, 0.0701], ["C", "2i", 0.2488, 0.5971, 0.5375], ["C", "2i", 0.2413, 0.8515, 0.439], ["C", "2i", 0.2461, 0.2024, 0.9328], ["C", "2i", 0.273, 0.7669, 0.9817], ["C", "2i", 0.2708, 0.9153, 0.9593], ["C", "2i", 0.2835, 0.1371, 0.8221], ["C", "2i", 0.3, 0.6998, 0.4142], ["C", "2i", 0.2987, 0.994, 0.8338], ["C", "2i", 0.3475, 0.9303, 0.7124], ["H", "2i", 0.0231, 0.2691, 0.3524], ["H", "2i", 0.0268, 0.4141, 0.6941], ["H", "2i", 0.079, 0.3635, 0.4536], ["H", "2i", 0.091, 0.5093, 0.7926], ["H", "2i", 0.0742, 0.8908, 0.4697], ["H", "2i", 0.186, 0.1726, 0.1456], ["H", "2i", 0.202, 0.9228, 0.167], ["H", "2i", 0.218, 0.6965, 0.3411], ["H", "2i", 0.2379, 0.3133, 0.9221], ["H", "2i", 0.279, 0.3606, 0.1439], ["H", "2i", 0.2932, 0.4918, 0.5087], ["H", "2i", 0.2977, 0.9196, 0.3508], ["H", "2i", 0.3027, 0.196, 0.7241], ["H", "2i", 0.3447, 0.5938, 0.6053], ["H", "2i", 0.3459, 0.4485, 0.2472], ["H", "2i", 0.4652, 0.6691, 0.3673], ["N", "2i", 0.2092, 0.9393, 0.6439], ["N", "2i", 0.2596, 0.5699, 0.0815], ["N", "2i", 0.2675, 0.6928, 0.1014], ["N", "2i", 0.2598, 0.5638, 0.9583], ["N", "2i", 0.2693, 0.6882, 0.8931], ["N", "2i", 0.3244, 0.8698, 0.5446], ["N", "2i", 0.4609, 0.1408, 0.3446], ["N", "2i", 0.4789, 0.1788, 0.4514]], "relaxed_in": "r²SCAN+rVV10", "starting_structure": "a measured one from the Crystallography Open Database"}, "values": {"filled_shells": {"C 2p": {"electrons_per_atom": 2.9, "centre_eV": -4.67, "lower_mark_eV": -9.2, "upper_mark_eV": -1.3}, "H 1s": {"electrons_per_atom": 0.7, "centre_eV": -4.94, "lower_mark_eV": -9.5, "upper_mark_eV": -2.2}, "N 2p": {"electrons_per_atom": 3.1, "centre_eV": -4.34, "lower_mark_eV": -10.3, "upper_mark_eV": -1.3}}, "shares_within_0.3_eV_of_the_valence_band_top_percent": {"C 2p": 72, "N 2p": 26, "the rest": 1}, "shares_within_0.3_eV_of_the_conduction_band_bottom_percent": {"C 2p": 51, "N 2p": 43, "H 1s": 1, "the rest": 5}, "shares_of_the_highest_filled_state_percent": {"C 2p": 74, "N 2p": 25, "the rest": 1}, "shares_of_the_lowest_empty_state_percent": {"C 2p": 61, "N 2p": 31, "H 1s": 2, "the rest": 5}}, "ground_state": {"method": "r²SCAN+rVV10", "program": "our DFT code", "energy_above_hull_meV_per_atom": 244, "magnetic_order": "none"}, "notes_on_the_results": {"notes": ["What a shell has below the lowest energy that is counted, as in the 2s bands of N, O and F, is left out, so its count can be short. That limit may run through a band here, so the marks and centres of N 2p may depend on it.", "The remaining notes are on the crystal's structure and ground state.", "Its volume ends 6% smaller than in the measured structure from which it began. The calculation leaves out thermal and zero-point expansion."]}, "run_times": {"this_property": ["Our DFT code, r²SCAN+rVV10 single point with density of states (76 atoms, 36 k-points, 324-point k-mesh for the density of states): 6.1 min on 16 vCPUs (Intel Xeon)."]}}